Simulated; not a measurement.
{"step": "SiF2CH3* → CH3* + SiF2*", "face": "hexagonal MoSi₂(10-11)", "about": "Part of a network of reactions for the thermal atomic layer deposition of MoSi2 on itself. The slab was cut from the crystal at rev-vdW-DF2's lattice (a = 4.612, c = 6.600 Å), and is 6.8 Å thick, with its lowest 45% of atoms held and Si outermost. In rev-vdW-DF2 it had the lowest surface energy, by only 0.7%, of 24 endings of 6 low-index faces that aren't polar, each in its smallest cell, at chemical potentials midway between those of the film's equilibria with its two neighbouring solids. In rev-vdW-DF2's tests of this slab with Cl, CO and an adatom, a finer k-mesh than the energies' moved an energy of adsorption by up to 0.02 eV (1.5%), a wider cell (where the site was the same) by 0.02 eV (1.3%), and more held layers by 0.03 eV (2.0%), where the percentages are of those energies' mean size. The solid MoSi2 of a cycle's reactions is the usual form, against which this one's static energy is +0.028 eV an atom in rev-vdW-DF2. The film is taken to be this form of the crystal, though it may grow in another, or be amorphous.", "method": "Plane-wave PAW DFT in our DFT code. rev-vdW-DF2 made the structures and vibrations, from starts that learned potentials proposed, and r²SCAN+rVV10, optB88-vdW and RPBE are single points on those structures. optB88-vdW is close kin to rev-vdW-DF2, so their agreement shows little, and RPBE has no dispersion, so it binds large fragments too weakly. A star marks what is adsorbed. Each fragment is alone in its cell on a clean face, where a film that grows is crowded and rough. Energies are electronic, with no zero-point energy unless they say so. The slab is Mo18Si42, with its lowest 27 atoms held, in a cell of 1.07 nm² by 22.5 Å, with a dipole correction. Its k-mesh is 2×2 shifted for structures and 3×3 for energies, which are extrapolated from a Gaussian smearing of 0.2 eV. Each energy had a search for lower electronic states. rev-vdW-DF2's also tested for a magnet, and the other methods have spin only where it found one. Wavenumbers are with the slab held still, so by the reduced mass the stretch of a bond to one of its atoms is too low, by up to about half where that atom is much the lighter. Reactants and products are each at their lowest found, and apart, from runs that aren't among those timed here. Atoms count as bonded within 1.22 times the sum of their covalent radii plus 0.1 Å, and hollows of different stacking aren't told apart.", "search": "The learned potential PET-MAD began 18 scans and 40 guesses with the bonds half made, and refined the lowest, which it also tried at 24 other places. Another learned potential climbed from 32 copies of the lowest tops. DFT tried 1 of the lowest paths, and a lower one may exist. Moves between sites and conformers are taken to be faster than the step. One calculator jumped between all these structures, which is the likely cause of any warning on its trajectory's energy.", "known_errors": ["Against 15 barriers of small molecules on Ru, Rh, Ir and NiAl, derived from measurements (three are those of functionals that match molecular beams, one of them RPBE), the mean absolute error was 0.41 eV (46% of the mean size) in rev-vdW-DF2, 0.50 (55%) in r²SCAN+rVV10, 0.35 (39%) in optB88-vdW and 0.16 (18%) in RPBE. On average rev-vdW-DF2 put the 7 from the gas 0.56 eV (77%) too low, the 5 splittings on the surface 0.29 eV (31%) too low and the 3 recombinations 0.28 eV (22%) too high. In rev-vdW-DF2, 29 differences between them of over 0.2 eV (0.87 on average) were 58% off, and 86% had the right sign. So rev-vdW-DF2 missed our pass mark (0.2 eV and 25%, with differences under 50% off and 85% right in sign). RPBE met it. Trends between faces are barely tested. No measured case had a halogen, a precursor or a large ligand, or was on Mo or a silicide.", "A random 162 steps were searched again on PET-MAD alone, about three times as hard and from another seed. In rev-vdW-DF2 its top was over 0.1 eV lower (about 14% of a typical barrier) in 24, and that much higher in 11. Only 10 of the lower ones were converged saddles that lead to the products, and those were at most 0.5 eV lower.", "As a test of the program alone, VASP made r²SCAN+rVV10 single points on the same structures for 1099 steps of smaller fragments without spin. Its barriers differed from our DFT code's by a mean 0.004 eV (0.6% of their mean size), and by at most 0.03."], "outcome": "The top is a saddle that was converged on DFT's forces, with a negative curvature along its mode. DFT relaxations from its two sides gave the structures before and after it. Those could stop at 0.05 eV/Å, so either may be a shelf and no true minimum.", "top_above_the_reactants_eV": {"rev-vdW-DF2": 0.47, "r²SCAN+rVV10": 0.46, "optB88-vdW": 0.58, "RPBE": 0.79, "range": "0.33 eV, 57% of their mean size (0.12 eV without RPBE)"}, "reaction_energy_eV": {"rev-vdW-DF2": -0.38, "r²SCAN+rVV10": -0.44, "optB88-vdW": -0.32, "RPBE": -0.17, "range": "0.27 eV, 82% of their mean size (0.12 eV without RPBE)", "signs": "agree"}, "rates": {"about": "By transition-state theory, at kT/h over the highest in free energy of the top and the two sides, with no tunnelling, diffusion or count of equivalent paths. Where two fragments meet, a constant is per site, and is to be multiplied by both coverages. The adsorbate's atoms vibrate harmonically on a rigid slab, with imaginary modes and those under 50 cm⁻¹ raised to that, which understates the entropy of what is loosely bound.", "°C": [200, 300, 400], "forward": {"rev-vdW-DF2_zero_point_change_to_the_top_eV": -0.04, "rev-vdW-DF2_prefactor_over_the_top_at_300_°C_per_s": "5.5e+11", "log10_rate_constant_per_s": {"rev-vdW-DF2": [7.1, 7.9, 8.5], "r²SCAN+rVV10": [7.2, 8.0, 8.6], "optB88-vdW": [6.0, 7.0, 7.7], "RPBE": [3.7, 5.1, 6.1], "range": [3.5, 2.9, 2.5], "range_without_RPBE": [1.2, 1.0, 0.9]}}, "backward": {"rev-vdW-DF2_zero_point_change_to_the_top_eV": -0.02, "rev-vdW-DF2_prefactor_over_the_top_at_300_°C_per_s": "1.2e+12", "log10_rate_constant_per_s": {"rev-vdW-DF2": [3.1, 4.7, 5.8], "r²SCAN+rVV10": [2.6, 4.3, 5.4], "optB88-vdW": [2.7, 4.4, 5.5], "RPBE": [2.0, 3.8, 5.0], "range": [1.1, 0.9, 0.8], "range_without_RPBE": [0.5, 0.4, 0.4]}}}, "in_rev-vdW-DF2": {"apart": {"SiF2CH3*": "Si to 1 Si", "CH3*": "C to 1 Si", "SiF2*": "Si to 1 Mo and 1 Si"}, "along_the_path": {"before": {"eV_against_the_top_on_the_structures_mesh": -0.39, "parting_C1–Si5_Å": 1.88, "bonded": "Si to 1 Mo"}, "top": {"eV_against_the_top_on_the_structures_mesh": 0.0, "parting_C1–Si5_Å": 2.08, "bonded": "C to 1 Si; Si to 1 Mo and 1 Si"}, "after": {"eV_against_the_top_on_the_structures_mesh": -0.86, "parting_C1–Si5_Å": 3.42, "bonded": "C to 1 Si; Si to 1 Mo and 1 Si"}}, "at_the_top": {"bonds_to_the_slab_Å": {"C1–Si(s)": [2.28], "Si5–Mo(s)": [2.48], "Si5–Si(s)": [2.56]}, "own_bonds_Å": {"C1–H2": 1.1, "C1–H3": 1.11, "C1–H4": 1.1, "C1–Si5": 2.08, "Si5–F6": 1.62, "Si5–F7": 1.63}, "bader_charge_e": -0.36, "bader_charges_e": {"C1": -0.77, "H2": 0.05, "H3": 0.09, "H4": 0.04, "Si5": 1.96, "F6": -0.86, "F7": -0.87}, "work_function_eV": {"clean": 5.07, "with_it": 5.1}, "d_band_centre_of_the_bonded_atoms_when_clean_eV": -0.1, "largest_move_of_a_slab_atom_Å": 0.11, "wavenumbers_cm-1": "179i 64 92 115 170 187 193 272 306 386 398 634 717 781 822 1214 1353 1379 2878 2955 3032", "structure_Å": "C1 0.00 0.00 1.71; H2 0.88 -0.66 1.67; H3 -0.40 -0.23 2.72; H4 0.31 1.05 1.71; Si5 -2.00 -0.25 1.20; F6 -2.59 0.67 2.40; F7 -2.13 -1.74 1.84; Si(s) -0.12 -0.41 -0.53; Mo(s) -2.58 0.27 -1.16"}}, "run_times": ["a search for a fragment's poses with the learned potential PET-MAD (67 atoms): 493 s on 16 vCPUs (AMD EPYC).", "a search for a step's saddles with the learned potential PET-MAD (67 atoms): 773 s on 16 vCPUs (Intel Xeon).", "rev-vdW-DF2 search for a saddle and its ends in our DFT code, with the learned potential PET-MAD choosing the steps (67 atoms): 263 s on 16 vCPUs (AMD EPYC).", "rev-vdW-DF2 relaxation of a slab in our DFT code (60 atoms): 35 s on 16 vCPUs (Intel Xeon).", "rev-vdW-DF2 single point on a slab in our DFT code, with a search for lower electronic states, 3 runs (60 to 67 atoms): 17 to 236 s each on 16 vCPUs (AMD EPYC, Intel Xeon).", "r²SCAN+rVV10 single point on a slab in our DFT code, with a search for lower electronic states, 2 runs (60 to 67 atoms): 61 to 87 s each on 16 vCPUs (AMD EPYC).", "optB88-vdW single point on a slab in our DFT code, with a search for lower electronic states, 2 runs (60 to 67 atoms): 24 to 101 s each on 16 vCPUs (AMD EPYC, Intel Xeon).", "RPBE single point on a slab in our DFT code, with a search for lower electronic states, 2 runs (60 to 67 atoms): 34 to 38 s each on 16 vCPUs (AMD EPYC, Intel Xeon).", "searches for saddles and their ends with a learned potential, and not DFT (67 atoms): 36 s on one shared H100.", "rev-vdW-DF2 force constants of an adsorbate by finite differences in our DFT code, 2 runs (67 atoms): 121 to 249 s each on 16 vCPUs (AMD EPYC)."]}